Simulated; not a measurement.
{"formula": "Ca4Zn3FeSi8O24", "space_group": "P1", "property": "band gap", "method": {"name": "HSE06, without phonons or spin–orbit coupling", "program": "dft", "known_error": "In our tests on 44 magnetic insulators of 3d metals, HSE06 missed the measured gap, mostly an edge of absorption, by 0.7 eV on average, and was usually too wide."}, "notes": ["Whether the gap is direct is left open, since the calculated cell is nearly 2 copies of a smaller one, whose bands it folds together.", "Excitations within a partly filled d shell can absorb light far below this gap.", "The remaining notes are on the crystal's structure and ground state.", "r²SCAN+U can choose the wrong magnetic order, or give one to a crystal that really has none."], "caution": "The crystal's structure or ground state is in some doubt; see the notes after the results.", "values": {"band_gap_eV": 3.49, "gap_type": null, "least_direct_gap_eV": null, "sizes_of_the_largest_moments_within_atomic_spheres_μB": {"Fe": 3.46}}, "structure": {"cell": {"a": 5.259, "b": 6.633, "c": 13.322, "alpha": 90.73, "beta": 101.26, "gamma": 101.46}, "sites": [["Ca", "1a", 0, 0, 0], ["Ca", "1a", 0.2006, 0.3996, 0.7031], ["Ca", "1a", 0.4941, 0.9955, 0.5009], ["Ca", "1a", 0.7018, 0.3973, 0.2007], ["Zn", "1a", 0.3048, 0.6044, 0.3038], ["Zn", "1a", 0.3976, 0.7935, 0.8988], ["Zn", "1a", 0.8031, 0.6051, 0.805], ["Fe", "1a", 0.8966, 0.7908, 0.3976], ["Si", "1a", 0.0606, 0.5061, 0.0413], ["Si", "1a", 0.1408, 0.8932, 0.6638], ["Si", "1a", 0.2369, 0.0778, 0.253], ["Si", "1a", 0.4682, 0.3206, 0.9486], ["Si", "1a", 0.5563, 0.5037, 0.542], ["Si", "1a", 0.6427, 0.8913, 0.1602], ["Si", "1a", 0.7328, 0.0788, 0.7553], ["Si", "1a", 0.9653, 0.3185, 0.4494], ["O", "1a", 0.0599, 0.6726, 0.9549], ["O", "1a", 0.0819, 0.5867, 0.1563], ["O", "1a", 0.1188, 0.81, 0.5495], ["O", "1a", 0.1417, 0.727, 0.7505], ["O", "1a", 0.2395, 0.9053, 0.3361], ["O", "1a", 0.2685, 0.3285, 0.5182], ["O", "1a", 0.2917, 0.3689, 0.0359], ["O", "1a", 0.3346, 0.0903, 0.9076], ["O", "1a", 0.3678, 0.3087, 0.2941], ["O", "1a", 0.4137, 0.0308, 0.1657], ["O", "1a", 0.428, 0.0693, 0.6876], ["O", "1a", 0.4706, 0.4941, 0.8657], ["O", "1a", 0.5507, 0.6682, 0.455], ["O", "1a", 0.5817, 0.5851, 0.6571], ["O", "1a", 0.6207, 0.8114, 0.0453], ["O", "1a", 0.6402, 0.723, 0.2456], ["O", "1a", 0.7305, 0.9043, 0.8378], ["O", "1a", 0.7727, 0.3306, 0.017], ["O", "1a", 0.7862, 0.3658, 0.5355], ["O", "1a", 0.8362, 0.0867, 0.4092], ["O", "1a", 0.8675, 0.3089, 0.7967], ["O", "1a", 0.9093, 0.0305, 0.6682], ["O", "1a", 0.9312, 0.066, 0.1854], ["O", "1a", 0.9673, 0.4909, 0.3655]], "relaxed_in": "r²SCAN+U (U = 2.5 eV on Fe)", "starting_structure": "a calculated one from the Materials Project"}, "ground_state": {"method": "r²SCAN+U", "program": "dft", "energy_above_hull_meV_per_atom": 8, "band_gap_eV": 2.97, "magnetic_order": "ferromagnetic", "kind_of_order_is_decided_in_this_method": false}, "notes_on_the_results": {"notes": ["The remaining notes are on the crystal's structure and ground state.", "The magnetic order is undecided, since the lowest states are too close to rank with confidence."]}, "run_times": {"this_property": ["HSE06 single point with band energies (40 atoms, 24 k-points, bands at 5 k-points, spin-polarised): 2.1 min on 32 vCPUs (AMD EPYC)."]}}